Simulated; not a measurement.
{"formula": "Mo9Se11", "space_group": "P6_3/m", "property": "plasma frequency and Fermi velocity", "method": {"name": "r²SCAN", "program": "The DFT code and BoltzTraP2 26.3.1", "known_error": "In our tests on 28 metals, its plasma frequencies missed the measured ones by 13% in the median and were mostly too high, most of all in the magnets Fe and FeSn, at 1.7 and 2.6 times the measured."}, "notes": ["BoltzTraP2 interpolated the bands from 4080 irreducible k-points. The sums over the Fermi surface are at 300 K, without spin–orbit coupling. The plasma frequency is Drude's, unscreened. All electrons are taken to have one mean free path λ, which isn't calculated. Correlations that make electrons heavier are left out."], "values": {"plasma_frequency_eV": 0.75, "rms_fermi_velocity_1e5_m_per_s": 1.1, "resistivity_times_mean_free_path_1e-16_ohm_m2": 109, "lowest_plasma_frequency_eV": 0.56, "highest_plasma_frequency_eV": 0.83, "resistivity_times_mean_free_path_along_best_axis_1e-16_ohm_m2": 92.6, "resistivity_times_mean_free_path_along_worst_axis_1e-16_ohm_m2": 168}, "structure": {"cell": {"a": 9.559, "c": 12.192}, "sites": [["Mo", "6h", 0.1789, 0.5007, 0.25], ["Mo", "12i", 0.1646, 0.6467, 0.0615], ["Se", "4f", "1/3", "2/3", 0.6031], ["Se", "6h", 0.0099, 0.6414, 0.25], ["Se", "12i", 0.0389, 0.3368, 0.0783]], "relaxed_in": "r²SCAN", "starting_structure": "a measured one from the Crystallography Open Database"}, "ground_state": {"method": "r²SCAN", "program": "dft", "energy_above_hull_meV_per_atom": 52, "magnetic_order": "none"}, "notes_on_the_results": {"notes": ["The plasma frequency is 0.83 eV in the ab plane and 0.56 along c, with a root mean square of 0.75.", "The resistivity times λ is 92.6 × 10⁻¹⁶ Ω m² in the ab plane and 168 along c, with a harmonic mean of 109."]}, "run_times": {"this_property": ["r²SCAN single point with band energies, 25 runs (40 atoms, 4×4×4 k-mesh): from 35 s (bands at 15 k-points) to 19 min (bands at 453 k-points) on 16 vCPUs, summing to 2.3 h.", "BoltzTraP2, band interpolation and Boltzmann transport, 6 runs (40 atoms, 14 bands): from 3 s (15 irreducible k-points) to 19 s (1,476 irreducible k-points) on 4 vCPUs (AMD EPYC), summing to 38 s.", "BoltzTraP2, band interpolation and Boltzmann transport (40 atoms, 14 bands, 4,080 irreducible k-points): 78 s on 32 vCPUs (AMD EPYC).", "Together these used 37 vCPU-hours."]}}